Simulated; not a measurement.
{"material": "amorphous Ti₀.₉Y₀.₁O₁.₉₅ on GaN", "family": "amorphous insulators on GaN and silicon carbide", "design": {"channel": "GaN", "host": "Ti", "guest": "Y", "share": 0.1, "nitrogen": 0}, "what": "one periodic stack of amorphous Ti₀.₉Y₀.₁O₁.₉₅ and GaN(0001), with two interfaces", "formula": "Ga120Ti33Y4H18N120O81", "method": "Quenched from the melt with the learned potential PET-MAD, and partly relaxed in r²SCAN with the channel's inner planes held. The barriers use this stack's line-up, HSE06 edges for the channel, and dielectric-dependent PBE0 edges for the vibrating glass. The channel is two mirrored halves, whose backs are capped with hydrogen and face each other across a gap.", "check_against_measurements": {"summary": "Barriers for holes were compared with 18 photoemission values from three groups, mostly of simple oxides on GaN. A change of insulator within one group's values was 0.63 eV off, against 1.03 eV for predicting no change, but among the metal oxides alone it was hardly better than predicting no change. Barriers for electrons failed the same check (1.6 eV off, no better than no change), and oxynitrides, the interface's own dipole and the other properties are unchecked.", "properties": {"barrier for holes": {"bar": "missed, with an error in a change of 0.63 eV, where 0.5 was allowed and predicting no change gives 1.03", "least_change_taken_as_resolved": "0.65 eV"}}, "failed": {"barrier for electrons": "an error in a change of 1.63 eV, against a bar of 0.50 and 1.60 for predicting no change"}}, "known_limit": "Against 12 measured cases on GaN and SiC, ten of this method's conduction edges were within about 0.8 eV, as often high as low. MgO's was about 3 eV too low, and that of an oxide of Al and Ti 1.5 eV too high. So a change in the barrier for electrons between insulators was no better than predicting none.", "caveats": ["By our own rule, a cell is partly crystallised if its cations' strongest Bragg peak is over half a perfect crystal's. Glassy ones have 0.15 to 0.4 of it, and some lie between.", "The hybrid's gaps of these glasses can miss those of real films by about 2 eV either way. Silica's is 9.9 eV against a measured 8.9 (Afanas'ev and Stesmans, 2000), and MgO's barriers on GaN are 2.3 eV for holes and 0.1 for electrons, against a measured 1.2 and 2.8 (Supardan and colleagues, 2019)."], "against_photoemission": "This very pair wasn't compared. In the check's TiO₂ on GaN, the insulator's conduction edge over the channel's valence edge is 0.53 eV above one group's measured value, and the barrier for holes is 0.34 eV above one group's measured value. This design may miss by another amount.", "quench_ps": 13.8, "partly_crystallised": false, "strongest_bragg_peak_of_the_cations": 0.198, "barriers_ev": {"electrons": 0.516, "holes": 0.988}, "r2scan_gap_at_one_k_point_ev": 2.317, "largest_force_left_ev_angstrom": 0.29, "structure_from_learned_potential": {"lattice_angstrom": [[9.567, 5.524, 0.0], [-9.567, 5.524, 0.0], [0.0, 0.0, 44.451]], "sites_fractional": [["Ga", 0.0019, 0.5049, 0.6314], ["Ga", 0.1687, 0.838, 0.6301], ["Ga", 0.001, 0.0008, 0.629], ["Ga", 0.172, 0.337, 0.6306], ["Ga", 0.3382, 0.668, 0.6323], ["Ga", 0.3365, 0.1673, 0.6278], ["Ga", 0.502, 0.505, 0.6341], ["Ga", 0.6689, 0.8359, 0.6308], ["Ga", 0.506, 0.003, 0.6316], ["Ga", 0.6731, 0.342, 0.6356], ["Ga", 0.8367, 0.6704, 0.631], ["Ga", 0.8354, 0.1698, 0.6302], ["N", 0.1717, 0.671, 0.6178], ["N", 0.3395, 0.0037, 0.6163], ["N", 0.1703, 0.1677, 0.6166], ["N", 0.3389, 0.5024, 0.6161], ["N", 0.5026, 0.8356, 0.6169], ["N", 0.5032, 0.3373, 0.6194], ["N", 0.667, 0.667, 0.6175], ["N", 0.8343, 0.0021, 0.6154], ["N", 0.6694, 0.1753, 0.618], ["N", 0.8335, 0.5023, 0.6167], ["N", 0.0002, 0.8344, 0.6152], ["N", 0.0043, 0.3378, 0.6174], ["Ga", 0.1676, 0.6669, 0.5733], ["Ga", 0.3343, 0.9999, 0.5723], ["Ga", 0.1667, 0.1669, 0.5722], ["Ga", 0.3349, 0.5008, 0.5729], ["Ga", 0.5002, 0.8332, 0.5731], ["Ga", 0.5021, 0.3355, 0.5736], ["Ga", 0.6665, 0.6664, 0.5733], ["Ga", 0.8328, 0.9998, 0.5723], ["Ga", 0.6669, 0.1686, 0.5736], ["Ga", 0.8329, 0.4999, 0.5732], ["Ga", 0.9994, 0.8328, 0.5721], ["Ga", 0.0006, 0.3341, 0.5731], ["N", 0.0, 0.5, 0.5584], ["N", 0.1667, 0.8333, 0.5584], ["N", 0.0, 0.0, 0.5584], ["N", 0.1667, 0.3333, 0.5584], ["N", 0.3333, 0.6667, 0.5584], ["N", 0.3333, 0.1667, 0.5584], ["N", 0.5, 0.5, 0.5584], ["N", 0.6667, 0.8333, 0.5584], ["N", 0.5, 0.0, 0.5584], ["N", 0.6667, 0.3333, 0.5584], ["N", 0.8333, 0.6667, 0.5584], ["N", 0.8333, 0.1667, 0.5584], ["Ga", 0.0, 0.5, 0.5143], ["Ga", 0.1667, 0.8333, 0.5143], ["Ga", 0.0, 0.0, 0.5143], ["Ga", 0.1667, 0.3333, 0.5143], ["Ga", 0.3333, 0.6667, 0.5143], ["Ga", 0.3333, 0.1667, 0.5143], ["Ga", 0.5, 0.5, 0.5143], ["Ga", 0.6667, 0.8333, 0.5143], ["Ga", 0.5, 0.0, 0.5143], ["Ga", 0.6667, 0.3333, 0.5143], ["Ga", 0.8333, 0.6667, 0.5143], ["Ga", 0.8333, 0.1667, 0.5143], ["N", 0.1667, 0.6667, 0.4999], ["N", 0.3333, 1.0, 0.4999], ["N", 0.1667, 0.1667, 0.4999], ["N", 0.3333, 0.5, 0.4999], ["N", 0.5, 0.8333, 0.4999], ["N", 0.5, 0.3333, 0.4999], ["N", 0.6667, 0.6667, 0.4999], ["N", 0.8333, 1.0, 0.4999], ["N", 0.6667, 0.1667, 0.4999], ["N", 0.8333, 0.5, 0.4999], ["N", 0.0, 0.8333, 0.4999], ["N", 1.0, 0.3333, 0.4999], ["Ga", 0.1667, 0.6667, 0.4559], ["Ga", 0.3333, 1.0, 0.4559], ["Ga", 0.1667, 0.1667, 0.4559], ["Ga", 0.3333, 0.5, 0.4559], ["Ga", 0.5, 0.8333, 0.4559], ["Ga", 0.5, 0.3333, 0.4559], ["Ga", 0.6667, 0.6667, 0.4559], ["Ga", 0.8333, 1.0, 0.4559], ["Ga", 0.6667, 0.1667, 0.4559], ["Ga", 0.8333, 0.5, 0.4559], ["Ga", 0.0, 0.8333, 0.4559], ["Ga", 1.0, 0.3333, 0.4559], ["N", 0.0, 0.5, 0.4415], ["N", 0.1667, 0.8333, 0.4415], ["N", 0.0, 0.0, 0.4415], ["N", 0.1667, 0.3333, 0.4415], ["N", 0.3333, 0.6667, 0.4415], ["N", 0.3333, 0.1667, 0.4415], ["N", 0.5, 0.5, 0.4415], ["N", 0.6667, 0.8333, 0.4415], ["N", 0.5, 0.0, 0.4415], ["N", 0.6667, 0.3333, 0.4415], ["N", 0.8333, 0.6667, 0.4415], ["N", 0.8333, 0.1667, 0.4415], ["Ga", 0.0, 0.5, 0.3975], ["Ga", 0.1667, 0.8333, 0.3975], ["Ga", 0.0, 0.0, 0.3975], ["Ga", 0.1667, 0.3333, 0.3975], ["Ga", 0.3333, 0.6667, 0.3975], ["Ga", 0.3333, 0.1667, 0.3975], ["Ga", 0.5, 0.5, 0.3975], ["Ga", 0.6667, 0.8333, 0.3975], ["Ga", 0.5, 0.0, 0.3975], ["Ga", 0.6667, 0.3333, 0.3975], ["Ga", 0.8333, 0.6667, 0.3975], ["Ga", 0.8333, 0.1667, 0.3975], ["N", 0.1667, 0.6667, 0.3831], ["N", 0.3333, 1.0, 0.3831], ["N", 0.1667, 0.1667, 0.3831], ["N", 0.3333, 0.5, 0.3831], ["N", 0.5, 0.8333, 0.3831], ["N", 0.5, 0.3333, 0.3831], ["N", 0.6667, 0.6667, 0.3831], ["N", 0.8333, 1.0, 0.3831], ["N", 0.6667, 0.1667, 0.3831], ["N", 0.8333, 0.5, 0.3831], ["N", 0.0, 0.8333, 0.3831], ["N", 1.0, 0.3333, 0.3831], ["H", 0.3333, 1.0, 0.3601], ["H", 0.1667, 0.1667, 0.3601], ["H", 0.3333, 0.5, 0.3601], ["H", 0.5, 0.8333, 0.3601], ["H", 0.6667, 0.6667, 0.3601], ["H", 0.6667, 0.1667, 0.3601], ["H", 0.8333, 0.5, 0.3601], ["H", 0.0, 0.8333, 0.3601], ["H", 1.0, 0.3333, 0.3601], ["Ga", 0.9968, 0.5037, 0.0022], ["Ga", 0.1624, 0.8344, 0.9995], ["Ga", 0.9997, 0.0016, 0.0008], ["Ga", 0.1672, 0.3433, 0.9986], ["Ga", 0.3344, 0.6707, 0.9975], ["Ga", 0.3334, 0.1692, 0.9994], ["Ga", 0.5012, 0.5077, 0.9992], ["Ga", 0.6669, 0.8356, 0.9994], ["Ga", 0.5019, 0.0028, 0.0003], ["Ga", 0.664, 0.3343, 0.9998], ["Ga", 0.8317, 0.6697, 0.0008], ["Ga", 0.8342, 0.1684, 0.0023], ["N", 0.1677, 0.6697, 0.0134], ["N", 0.3316, 0.0006, 0.0138], ["N", 0.1673, 0.1731, 0.0124], ["N", 0.3343, 0.5055, 0.0137], ["N", 0.5002, 0.8353, 0.0137], ["N", 0.4984, 0.3383, 0.0136], ["N", 0.6669, 0.6709, 0.0149], ["N", 0.8326, 0.0007, 0.0151], ["N", 0.6672, 0.17, 0.0147], ["N", 0.8285, 0.5017, 0.0149], ["N", 0.998, 0.8352, 0.0153], ["N", 0.0002, 0.3374, 0.0153], ["Ga", 0.1678, 0.6675, 0.0579], ["Ga", 0.3329, 0.9998, 0.058], ["Ga", 0.167, 0.168, 0.0576], ["Ga", 0.3336, 0.501, 0.0578], ["Ga", 0.5001, 0.8331, 0.0579], ["Ga", 0.4999, 0.3345, 0.0579], ["Ga", 0.6667, 0.6673, 0.0584], ["Ga", 0.8329, 0.9993, 0.0587], ["Ga", 0.6667, 0.1672, 0.0586], ["Ga", 0.8323, 0.5001, 0.0587], ["Ga", 0.9997, 0.8333, 0.0587], ["Ga", 0.0007, 0.3338, 0.0588], ["N", 0.0, 0.5, 0.0728], ["N", 0.1667, 0.8333, 0.0728], ["N", 0.0, 0.0, 0.0728], ["N", 0.1667, 0.3333, 0.0728], ["N", 0.3333, 0.6667, 0.0728], ["N", 0.3333, 0.1667, 0.0728], ["N", 0.5, 0.5, 0.0728], ["N", 0.6667, 0.8333, 0.0728], ["N", 0.5, 0.0, 0.0728], ["N", 0.6667, 0.3333, 0.0728], ["N", 0.8333, 0.6667, 0.0728], ["N", 0.8333, 0.1667, 0.0728], ["Ga", 0.0, 0.5, 0.1169], ["Ga", 0.1667, 0.8333, 0.1169], ["Ga", 0.0, 0.0, 0.1169], ["Ga", 0.1667, 0.3333, 0.1169], ["Ga", 0.3333, 0.6667, 0.1169], ["Ga", 0.3333, 0.1667, 0.1169], ["Ga", 0.5, 0.5, 0.1169], ["Ga", 0.6667, 0.8333, 0.1169], ["Ga", 0.5, 0.0, 0.1169], ["Ga", 0.6667, 0.3333, 0.1169], ["Ga", 0.8333, 0.6667, 0.1169], ["Ga", 0.8333, 0.1667, 0.1169], ["N", 0.1667, 0.6667, 0.1313], ["N", 0.3333, 1.0, 0.1313], ["N", 0.1667, 0.1667, 0.1313], ["N", 0.3333, 0.5, 0.1313], ["N", 0.5, 0.8333, 0.1313], ["N", 0.5, 0.3333, 0.1313], ["N", 0.6667, 0.6667, 0.1313], ["N", 0.8333, 1.0, 0.1313], ["N", 0.6667, 0.1667, 0.1313], ["N", 0.8333, 0.5, 0.1313], ["N", 0.0, 0.8333, 0.1313], ["N", 1.0, 0.3333, 0.1313], ["Ga", 0.1667, 0.6667, 0.1753], ["Ga", 0.3333, 1.0, 0.1753], ["Ga", 0.1667, 0.1667, 0.1753], ["Ga", 0.3333, 0.5, 0.1753], ["Ga", 0.5, 0.8333, 0.1753], ["Ga", 0.5, 0.3333, 0.1753], ["Ga", 0.6667, 0.6667, 0.1753], ["Ga", 0.8333, 1.0, 0.1753], ["Ga", 0.6667, 0.1667, 0.1753], ["Ga", 0.8333, 0.5, 0.1753], ["Ga", 0.0, 0.8333, 0.1753], ["Ga", 1.0, 0.3333, 0.1753], ["N", 0.0, 0.5, 0.1897], ["N", 0.1667, 0.8333, 0.1897], ["N", 0.0, 0.0, 0.1897], ["N", 0.1667, 0.3333, 0.1897], ["N", 0.3333, 0.6667, 0.1897], ["N", 0.3333, 0.1667, 0.1897], ["N", 0.5, 0.5, 0.1897], ["N", 0.6667, 0.8333, 0.1897], ["N", 0.5, 0.0, 0.1897], ["N", 0.6667, 0.3333, 0.1897], ["N", 0.8333, 0.6667, 0.1897], ["N", 0.8333, 0.1667, 0.1897], ["Ga", 0.0, 0.5, 0.2337], ["Ga", 0.1667, 0.8333, 0.2337], ["Ga", 0.0, 0.0, 0.2337], ["Ga", 0.1667, 0.3333, 0.2337], ["Ga", 0.3333, 0.6667, 0.2337], ["Ga", 0.3333, 0.1667, 0.2337], ["Ga", 0.5, 0.5, 0.2337], ["Ga", 0.6667, 0.8333, 0.2337], ["Ga", 0.5, 0.0, 0.2337], ["Ga", 0.6667, 0.3333, 0.2337], ["Ga", 0.8333, 0.6667, 0.2337], ["Ga", 0.8333, 0.1667, 0.2337], ["N", 0.1667, 0.6667, 0.2481], ["N", 0.3333, 1.0, 0.2481], ["N", 0.1667, 0.1667, 0.2481], ["N", 0.3333, 0.5, 0.2481], ["N", 0.5, 0.8333, 0.2481], ["N", 0.5, 0.3333, 0.2481], ["N", 0.6667, 0.6667, 0.2481], ["N", 0.8333, 1.0, 0.2481], ["N", 0.6667, 0.1667, 0.2481], ["N", 0.8333, 0.5, 0.2481], ["N", 0.0, 0.8333, 0.2481], ["N", 1.0, 0.3333, 0.2481], ["H", 0.3333, 1.0, 0.2711], ["H", 0.1667, 0.1667, 0.2711], ["H", 0.3333, 0.5, 0.2711], ["H", 0.5, 0.8333, 0.2711], ["H", 0.6667, 0.6667, 0.2711], ["H", 0.6667, 0.1667, 0.2711], ["H", 0.8333, 0.5, 0.2711], ["H", 0.0, 0.8333, 0.2711], ["H", 1.0, 0.3333, 0.2711], ["O", 0.3436, 0.9561, 0.9197], ["Ti", 0.8453, 0.0104, 0.6898], ["Ti", 0.4403, 0.0407, 0.7038], ["Ti", 0.8506, 0.0011, 0.9374], ["O", 0.2935, 0.7033, 0.8156], ["O", 0.6852, 0.3883, 0.677], ["O", 0.3467, 0.6939, 0.9558], ["O", 0.8481, 0.6885, 0.6729], ["O", 0.3675, 0.3877, 0.7261], ["O", 0.1451, 0.8145, 0.8153], ["Ti", 0.0285, 0.8602, 0.6948], ["Ti", 0.9983, 0.8252, 0.933], ["Y", 0.9602, 0.9948, 0.8707], ["O", 0.1144, 0.8192, 0.9595], ["O", 0.5628, 0.1029, 0.7353], ["O", 0.9869, 0.9842, 0.9589], ["O", 0.0554, 0.4281, 0.8297], ["O", 0.8567, 0.8518, 0.7158], ["O", 0.1632, 0.8907, 0.6683], ["Ti", 0.9516, 0.7641, 0.8064], ["O", 0.2932, 0.8887, 0.7211], ["O", 0.6564, 0.5011, 0.9164], ["O", 0.2952, 0.9131, 0.8616], ["O", 0.6163, 0.1047, 0.7911], ["O", 0.8437, 0.8543, 0.9138], ["Ti", 0.6965, 0.0482, 0.8244], ["O", 0.6915, 0.8373, 0.6726], ["O", 0.5088, 0.5176, 0.7806], ["O", 0.5447, 0.7765, 0.7903], ["O", 0.6851, 0.5519, 0.8586], ["O", 0.3514, 0.6367, 0.672], ["Ti", 0.4906, 0.1567, 0.7761], ["O", 0.4241, 0.1196, 0.8236], ["O", 0.6485, 0.3208, 0.9577], ["O", 0.9926, 0.1799, 0.8447], ["Y", 0.9366, 0.3139, 0.8727], ["O", 0.3369, 0.9682, 0.7771], ["O", 0.3547, 0.7046, 0.8998], ["Ti", 0.6671, 0.7475, 0.7683], ["O", 0.9745, 0.517, 0.6715], ["O", 0.52, 0.0175, 0.9587], ["O", 0.1255, 0.6734, 0.7651], ["O", 0.5922, 0.7156, 0.7303], ["O", 0.868, 0.1676, 0.9612], ["O", 0.9168, 0.5884, 0.8164], ["Y", 0.6153, 0.3092, 0.85], ["Ti", 0.0387, 0.2729, 0.8085], ["Ti", 0.9778, 0.3454, 0.9414], ["O", 0.0429, 0.8951, 0.7746], ["O", 0.5183, 0.5149, 0.6775], ["Ti", 0.5297, 0.3706, 0.7043], ["O", 0.8173, 0.6603, 0.9583], ["O", 0.5536, 0.315, 0.7445], ["O", 0.6365, 0.3519, 0.7987], ["O", 0.7778, 0.6616, 0.7805], ["O", 0.5949, 0.6957, 0.8968], ["O", 0.991, 0.361, 0.774], ["Ti", 0.6949, 0.6989, 0.7006], ["O", 0.4687, 0.6277, 0.8452], ["Ti", 0.485, 0.1524, 0.9374], ["O", 0.7256, 0.1808, 0.8498], ["Ti", 0.9916, 0.013, 0.7505], ["Ti", 0.2971, 0.349, 0.7654], ["O", 0.729, 0.9235, 0.8526], ["Ti", 0.5172, 0.531, 0.8719], ["O", 0.8261, 0.1402, 0.6706], ["O", 0.5858, 0.9345, 0.9039], ["O", 0.1066, 0.9514, 0.9036], ["O", 0.9268, 0.6537, 0.9084], ["O", 0.1205, 0.992, 0.7252], ["O", 0.8314, 0.3408, 0.9169], ["Ti", 0.1756, 0.8511, 0.7521], ["Ti", 0.3411, 0.9147, 0.8217], ["O", 0.6866, 0.8458, 0.9573], ["Ti", 0.661, 0.6653, 0.9343], ["Ti", 0.3064, 0.4852, 0.6948], ["Ti", 0.2826, 0.5333, 0.9222], ["O", 0.4372, 0.3533, 0.8495], ["O", 0.9188, 0.8023, 0.8439], ["Ti", 0.4264, 0.8528, 0.9278], ["O", 0.2298, 0.3221, 0.8128], ["O", 0.8867, 0.0928, 0.7274], ["Ti", 0.6415, 0.4726, 0.7714], ["O", 0.4209, 0.1941, 0.6893], ["O", 0.2092, 0.3418, 0.6705], ["O", 0.8844, 0.4251, 0.7303], ["O", 0.4678, 0.1902, 0.896], ["O", 0.8264, 0.4362, 0.8667], ["O", 0.6997, 0.5463, 0.7218], ["O", 0.5053, 0.9125, 0.8386], ["Ti", 0.8878, 0.6177, 0.8663], ["O", 0.9909, 0.0045, 0.6705], ["O", 0.8193, 0.9126, 0.7717], ["Ti", 0.2852, 0.0304, 0.8858], ["Ti", 0.5582, 0.8245, 0.8707], ["O", 0.3629, 0.4577, 0.9014], ["Ti", 0.0962, 0.6168, 0.8258], ["Ti", 0.0676, 0.5019, 0.7473], ["O", 0.0751, 0.646, 0.8632], ["Ti", 0.395, 0.6218, 0.8046], ["O", 0.5182, 0.5616, 0.9589], ["O", 0.5038, 0.9925, 0.6724], ["O", 0.0073, 0.7099, 0.7176], ["Y", 0.7894, 0.1911, 0.7544], ["O", 0.1612, 0.3942, 0.9585], ["O", 0.3547, 0.2269, 0.7825], ["Ti", 0.8688, 0.5342, 0.699], ["O", 0.9227, 0.1287, 0.9063], ["O", 0.8508, 0.1278, 0.7978], ["O", 0.0997, 0.4382, 0.9078], ["O", 0.1714, 0.4848, 0.7188], ["Ti", 0.7931, 0.4769, 0.9326], ["O", 0.1049, 0.1926, 0.7654], ["O", 0.1953, 0.0947, 0.8551], ["Ti", 0.3088, 0.2179, 0.8264], ["O", 0.9551, 0.4802, 0.9612], ["O", 0.2766, 0.5071, 0.7742], ["O", 0.3586, 0.1665, 0.9581]]}, "structure_after_r2scan": {"lattice_angstrom": [[9.567, 5.524, 0.0], [-9.567, 5.524, 0.0], [0.0, 0.0, 44.451]], "sites_fractional": [["Ga", 0.9984, 0.4991, 0.6308], ["Ga", 0.1667, 0.835, 0.6298], ["Ga", 0.0013, 0.9995, 0.6298], ["Ga", 0.1686, 0.3341, 0.6308], ["Ga", 0.3343, 0.665, 0.6328], ["Ga", 0.3389, 0.1673, 0.6338], ["Ga", 0.5, 0.5027, 0.6319], ["Ga", 0.6674, 0.8341, 0.6304], ["Ga", 0.5022, 0.0021, 0.6327], ["Ga", 0.668, 0.3377, 0.6328], ["Ga", 0.8344, 0.6675, 0.6296], ["Ga", 0.8337, 0.1664, 0.631], ["N", 0.1679, 0.6665, 0.6178], ["N", 0.3365, 0.0025, 0.6174], ["N", 0.1716, 0.1666, 0.6181], ["N", 0.3352, 0.5008, 0.6163], ["N", 0.5, 0.8345, 0.618], ["N", 0.5003, 0.3355, 0.6178], ["N", 0.6662, 0.6668, 0.6168], ["N", 0.8339, 0.9999, 0.6159], ["N", 0.6679, 0.1705, 0.6179], ["N", 0.8325, 0.5005, 0.616], ["N", 0.9989, 0.8332, 0.6152], ["N", 0.0008, 0.3331, 0.617], ["Ga", 0.1671, 0.6664, 0.5733], ["Ga", 0.3343, 0.0012, 0.5733], ["Ga", 0.1682, 0.1668, 0.5734], ["Ga", 0.334, 0.5004, 0.5729], ["Ga", 0.4996, 0.8336, 0.5735], ["Ga", 0.5, 0.3336, 0.5736], ["Ga", 0.6663, 0.6664, 0.5728], ["Ga", 0.8333, 0.9999, 0.5725], ["Ga", 0.6667, 0.1675, 0.5736], ["Ga", 0.8328, 0.4996, 0.5726], ["Ga", 0.9995, 0.8332, 0.5721], ["Ga", 0.0001, 0.3332, 0.573], ["N", 0.0, 0.5, 0.5584], ["N", 0.1667, 0.8333, 0.5584], ["N", 0.0, 0.0, 0.5584], ["N", 0.1667, 0.3333, 0.5584], ["N", 0.3333, 0.6667, 0.5584], ["N", 0.3333, 0.1667, 0.5584], ["N", 0.5, 0.5, 0.5584], ["N", 0.6667, 0.8333, 0.5584], ["N", 0.5, 0.0, 0.5584], ["N", 0.6667, 0.3333, 0.5584], ["N", 0.8333, 0.6667, 0.5584], ["N", 0.8333, 0.1667, 0.5584], ["Ga", 0.0, 0.5, 0.5143], ["Ga", 0.1667, 0.8333, 0.5143], ["Ga", 0.0, 0.0, 0.5143], ["Ga", 0.1667, 0.3333, 0.5143], ["Ga", 0.3333, 0.6667, 0.5143], ["Ga", 0.3333, 0.1667, 0.5143], ["Ga", 0.5, 0.5, 0.5143], ["Ga", 0.6667, 0.8333, 0.5143], ["Ga", 0.5, 0.0, 0.5143], ["Ga", 0.6667, 0.3333, 0.5143], ["Ga", 0.8333, 0.6667, 0.5143], ["Ga", 0.8333, 0.1667, 0.5143], ["N", 0.1667, 0.6667, 0.4999], ["N", 0.3333, 1.0, 0.4999], ["N", 0.1667, 0.1667, 0.4999], ["N", 0.3333, 0.5, 0.4999], ["N", 0.5, 0.8333, 0.4999], ["N", 0.5, 0.3333, 0.4999], ["N", 0.6667, 0.6667, 0.4999], ["N", 0.8333, 1.0, 0.4999], ["N", 0.6667, 0.1667, 0.4999], ["N", 0.8333, 0.5, 0.4999], ["N", 0.0, 0.8333, 0.4999], ["N", 1.0, 0.3333, 0.4999], ["Ga", 0.1667, 0.6667, 0.4559], ["Ga", 0.3333, 1.0, 0.4559], ["Ga", 0.1667, 0.1667, 0.4559], ["Ga", 0.3333, 0.5, 0.4559], ["Ga", 0.5, 0.8333, 0.4559], ["Ga", 0.5, 0.3333, 0.4559], ["Ga", 0.6667, 0.6667, 0.4559], ["Ga", 0.8333, 1.0, 0.4559], ["Ga", 0.6667, 0.1667, 0.4559], ["Ga", 0.8333, 0.5, 0.4559], ["Ga", 0.0, 0.8333, 0.4559], ["Ga", 1.0, 0.3333, 0.4559], ["N", 0.0, 0.5, 0.4415], ["N", 0.1667, 0.8333, 0.4415], ["N", 0.0, 0.0, 0.4415], ["N", 0.1667, 0.3333, 0.4415], ["N", 0.3333, 0.6667, 0.4415], ["N", 0.3333, 0.1667, 0.4415], ["N", 0.5, 0.5, 0.4415], ["N", 0.6667, 0.8333, 0.4415], ["N", 0.5, 0.0, 0.4415], ["N", 0.6667, 0.3333, 0.4415], ["N", 0.8333, 0.6667, 0.4415], ["N", 0.8333, 0.1667, 0.4415], ["Ga", 0.0, 0.5, 0.3975], ["Ga", 0.1667, 0.8333, 0.3975], ["Ga", 0.0, 0.0, 0.3975], ["Ga", 0.1667, 0.3333, 0.3975], ["Ga", 0.3333, 0.6667, 0.3975], ["Ga", 0.3333, 0.1667, 0.3975], ["Ga", 0.5, 0.5, 0.3975], ["Ga", 0.6667, 0.8333, 0.3975], ["Ga", 0.5, 0.0, 0.3975], ["Ga", 0.6667, 0.3333, 0.3975], ["Ga", 0.8333, 0.6667, 0.3975], ["Ga", 0.8333, 0.1667, 0.3975], ["N", 0.1667, 0.6667, 0.3831], ["N", 0.3333, 1.0, 0.3831], ["N", 0.1667, 0.1667, 0.3831], ["N", 0.3333, 0.5, 0.3831], ["N", 0.5, 0.8333, 0.3831], ["N", 0.5, 0.3333, 0.3831], ["N", 0.6667, 0.6667, 0.3831], ["N", 0.8333, 1.0, 0.3831], ["N", 0.6667, 0.1667, 0.3831], ["N", 0.8333, 0.5, 0.3831], ["N", 0.0, 0.8333, 0.3831], ["N", 1.0, 0.3333, 0.3831], ["H", 0.3333, 1.0, 0.3601], ["H", 0.1667, 0.1667, 0.3601], ["H", 0.3333, 0.5, 0.3601], ["H", 0.5, 0.8333, 0.3601], ["H", 0.6667, 0.6667, 0.3601], ["H", 0.6667, 0.1667, 0.3601], ["H", 0.8333, 0.5, 0.3601], ["H", 0.0, 0.8333, 0.3601], ["H", 1.0, 0.3333, 0.3601], ["Ga", 0.9956, 0.4989, 0.9999], ["Ga", 0.1634, 0.8304, 0.0003], ["Ga", 0.9996, 0.9975, 0.0007], ["Ga", 0.1689, 0.3389, 0.9995], ["Ga", 0.3344, 0.6661, 0.9982], ["Ga", 0.3342, 0.1643, 0.0002], ["Ga", 0.5014, 0.5037, 0.9995], ["Ga", 0.6669, 0.8317, 0.9992], ["Ga", 0.5024, 0.998, 0.0007], ["Ga", 0.6657, 0.3312, 0.9977], ["Ga", 0.832, 0.6677, 0.0009], ["Ga", 0.8351, 0.1633, 0.0022], ["N", 0.1659, 0.6634, 0.0133], ["N", 0.3327, 0.9962, 0.0144], ["N", 0.1674, 0.1686, 0.0128], ["N", 0.3352, 0.5019, 0.0142], ["N", 0.5006, 0.831, 0.0141], ["N", 0.501, 0.3348, 0.0132], ["N", 0.6667, 0.6674, 0.0151], ["N", 0.8327, 0.996, 0.0153], ["N", 0.6687, 0.1678, 0.0141], ["N", 0.8292, 0.4985, 0.0137], ["N", 0.999, 0.8323, 0.0155], ["N", 0.0005, 0.3347, 0.0149], ["Ga", 0.1669, 0.6661, 0.0578], ["Ga", 0.3331, 0.9991, 0.0583], ["Ga", 0.1668, 0.1673, 0.0578], ["Ga", 0.3339, 0.5007, 0.0581], ["Ga", 0.5002, 0.8326, 0.058], ["Ga", 0.5008, 0.3342, 0.0577], ["Ga", 0.6667, 0.6671, 0.0585], ["Ga", 0.8328, 0.9987, 0.0587], ["Ga", 0.6669, 0.1674, 0.0582], ["Ga", 0.8324, 0.4994, 0.058], ["Ga", 0.9996, 0.833, 0.0588], ["Ga", 0.0005, 0.334, 0.0585], ["N", 0.0, 0.5, 0.0728], ["N", 0.1667, 0.8333, 0.0728], ["N", 0.0, 0.0, 0.0728], ["N", 0.1667, 0.3333, 0.0728], ["N", 0.3333, 0.6667, 0.0728], ["N", 0.3333, 0.1667, 0.0728], ["N", 0.5, 0.5, 0.0728], ["N", 0.6667, 0.8333, 0.0728], ["N", 0.5, 0.0, 0.0728], ["N", 0.6667, 0.3333, 0.0728], ["N", 0.8333, 0.6667, 0.0728], ["N", 0.8333, 0.1667, 0.0728], ["Ga", 0.0, 0.5, 0.1169], ["Ga", 0.1667, 0.8333, 0.1169], ["Ga", 0.0, 0.0, 0.1169], ["Ga", 0.1667, 0.3333, 0.1169], ["Ga", 0.3333, 0.6667, 0.1169], ["Ga", 0.3333, 0.1667, 0.1169], ["Ga", 0.5, 0.5, 0.1169], ["Ga", 0.6667, 0.8333, 0.1169], ["Ga", 0.5, 0.0, 0.1169], ["Ga", 0.6667, 0.3333, 0.1169], ["Ga", 0.8333, 0.6667, 0.1169], ["Ga", 0.8333, 0.1667, 0.1169], ["N", 0.1667, 0.6667, 0.1313], ["N", 0.3333, 1.0, 0.1313], ["N", 0.1667, 0.1667, 0.1313], ["N", 0.3333, 0.5, 0.1313], ["N", 0.5, 0.8333, 0.1313], ["N", 0.5, 0.3333, 0.1313], ["N", 0.6667, 0.6667, 0.1313], ["N", 0.8333, 1.0, 0.1313], ["N", 0.6667, 0.1667, 0.1313], ["N", 0.8333, 0.5, 0.1313], ["N", 0.0, 0.8333, 0.1313], ["N", 1.0, 0.3333, 0.1313], ["Ga", 0.1667, 0.6667, 0.1753], ["Ga", 0.3333, 1.0, 0.1753], ["Ga", 0.1667, 0.1667, 0.1753], ["Ga", 0.3333, 0.5, 0.1753], ["Ga", 0.5, 0.8333, 0.1753], ["Ga", 0.5, 0.3333, 0.1753], ["Ga", 0.6667, 0.6667, 0.1753], ["Ga", 0.8333, 1.0, 0.1753], ["Ga", 0.6667, 0.1667, 0.1753], ["Ga", 0.8333, 0.5, 0.1753], ["Ga", 0.0, 0.8333, 0.1753], ["Ga", 1.0, 0.3333, 0.1753], ["N", 0.0, 0.5, 0.1897], ["N", 0.1667, 0.8333, 0.1897], ["N", 0.0, 0.0, 0.1897], ["N", 0.1667, 0.3333, 0.1897], ["N", 0.3333, 0.6667, 0.1897], ["N", 0.3333, 0.1667, 0.1897], ["N", 0.5, 0.5, 0.1897], ["N", 0.6667, 0.8333, 0.1897], ["N", 0.5, 0.0, 0.1897], ["N", 0.6667, 0.3333, 0.1897], ["N", 0.8333, 0.6667, 0.1897], ["N", 0.8333, 0.1667, 0.1897], ["Ga", 0.0, 0.5, 0.2337], ["Ga", 0.1667, 0.8333, 0.2337], ["Ga", 0.0, 0.0, 0.2337], ["Ga", 0.1667, 0.3333, 0.2337], ["Ga", 0.3333, 0.6667, 0.2337], ["Ga", 0.3333, 0.1667, 0.2337], ["Ga", 0.5, 0.5, 0.2337], ["Ga", 0.6667, 0.8333, 0.2337], ["Ga", 0.5, 0.0, 0.2337], ["Ga", 0.6667, 0.3333, 0.2337], ["Ga", 0.8333, 0.6667, 0.2337], ["Ga", 0.8333, 0.1667, 0.2337], ["N", 0.1667, 0.6667, 0.2481], ["N", 0.3333, 1.0, 0.2481], ["N", 0.1667, 0.1667, 0.2481], ["N", 0.3333, 0.5, 0.2481], ["N", 0.5, 0.8333, 0.2481], ["N", 0.5, 0.3333, 0.2481], ["N", 0.6667, 0.6667, 0.2481], ["N", 0.8333, 1.0, 0.2481], ["N", 0.6667, 0.1667, 0.2481], ["N", 0.8333, 0.5, 0.2481], ["N", 0.0, 0.8333, 0.2481], ["N", 1.0, 0.3333, 0.2481], ["H", 0.3333, 1.0, 0.2711], ["H", 0.1667, 0.1667, 0.2711], ["H", 0.3333, 0.5, 0.2711], ["H", 0.5, 0.8333, 0.2711], ["H", 0.6667, 0.6667, 0.2711], ["H", 0.6667, 0.1667, 0.2711], ["H", 0.8333, 0.5, 0.2711], ["H", 0.0, 0.8333, 0.2711], ["H", 1.0, 0.3333, 0.2711], ["O", 0.3435, 0.931, 0.9204], ["Ti", 0.8414, 0.9983, 0.6904], ["Ti", 0.4496, 0.0678, 0.7059], ["Ti", 0.8505, 0.9856, 0.9367], ["O", 0.2928, 0.683, 0.8173], ["O", 0.6671, 0.3711, 0.6742], ["O", 0.348, 0.6802, 0.9566], ["O", 0.8349, 0.6695, 0.672], ["O", 0.3511, 0.3751, 0.7231], ["O", 0.1387, 0.7806, 0.8182], ["Ti", 0.0079, 0.826, 0.6947], ["Ti", 0.9973, 0.8117, 0.9349], ["Y", 0.9686, 0.9796, 0.8707], ["O", 0.1168, 0.8068, 0.9604], ["O", 0.5652, 0.0785, 0.7388], ["O", 0.9867, 0.9698, 0.9591], ["O", 0.0625, 0.4067, 0.8306], ["O", 0.8392, 0.8268, 0.7157], ["O", 0.1424, 0.8543, 0.6694], ["Ti", 0.9612, 0.7401, 0.8068], ["O", 0.3003, 0.9194, 0.7219], ["O", 0.652, 0.4866, 0.9147], ["O", 0.3039, 0.8931, 0.862], ["O", 0.6098, 0.0506, 0.7919], ["O", 0.846, 0.8416, 0.9136], ["Ti", 0.7093, 0.0312, 0.8244], ["O", 0.6827, 0.8303, 0.6727], ["O", 0.5407, 0.4773, 0.7708], ["O", 0.5556, 0.7255, 0.794], ["O", 0.6967, 0.5452, 0.856], ["O", 0.3374, 0.6367, 0.6732], ["Ti", 0.4903, 0.1151, 0.7753], ["O", 0.4446, 0.1029, 0.8227], ["O", 0.6496, 0.3084, 0.9554], ["O", 0.9883, 0.1574, 0.8442], ["Y", 0.9377, 0.2913, 0.8734], ["O", 0.3299, 0.9329, 0.7797], ["O", 0.366, 0.6879, 0.9008], ["Ti", 0.6649, 0.7002, 0.7675], ["O", 0.9551, 0.4845, 0.671], ["O", 0.5216, 0.0035, 0.9594], ["O", 0.1064, 0.668, 0.766], ["O", 0.5801, 0.6935, 0.731], ["O", 0.8785, 0.1527, 0.9621], ["O", 0.9061, 0.5502, 0.8221], ["Y", 0.6597, 0.333, 0.8362], ["Ti", 0.0461, 0.2538, 0.8078], ["Ti", 0.9842, 0.3277, 0.9417], ["O", 0.0544, 0.8907, 0.7793], ["O", 0.5083, 0.5165, 0.675], ["Ti", 0.4944, 0.352, 0.6982], ["O", 0.8184, 0.6656, 0.9589], ["O", 0.5074, 0.2555, 0.7299], ["O", 0.6608, 0.3067, 0.7842], ["O", 0.7983, 0.6246, 0.7767], ["O", 0.6035, 0.6783, 0.8964], ["O", 0.9949, 0.3635, 0.7728], ["Ti", 0.6737, 0.685, 0.6988], ["O", 0.4652, 0.5964, 0.8488], ["Ti", 0.4809, 0.1355, 0.9387], ["O", 0.7394, 0.1826, 0.8449], ["Ti", 0.9771, 0.9897, 0.7519], ["Ti", 0.3045, 0.3186, 0.7639], ["O", 0.7386, 0.9095, 0.8537], ["Ti", 0.5294, 0.5034, 0.8747], ["O", 0.8275, 0.1309, 0.6715], ["O", 0.5953, 0.9196, 0.9046], ["O", 0.1075, 0.9321, 0.9043], ["O", 0.9256, 0.6375, 0.9105], ["O", 0.0961, 0.9564, 0.7273], ["O", 0.8285, 0.293, 0.9176], ["Ti", 0.1724, 0.8502, 0.7531], ["Ti", 0.3535, 0.8919, 0.8239], ["O", 0.6846, 0.8356, 0.9572], ["Ti", 0.6642, 0.65, 0.9351], ["Ti", 0.2849, 0.4849, 0.696], ["Ti", 0.2875, 0.5151, 0.9229], ["O", 0.4605, 0.3359, 0.8476], ["O", 0.9261, 0.7826, 0.8442], ["Ti", 0.433, 0.8359, 0.9287], ["O", 0.2202, 0.269, 0.8146], ["O", 0.8788, 0.0707, 0.7295], ["Ti", 0.679, 0.4516, 0.7587], ["O", 0.3864, 0.1896, 0.6762], ["O", 0.184, 0.345, 0.6717], ["O", 0.8405, 0.4072, 0.7322], ["O", 0.4502, 0.1698, 0.8995], ["O", 0.8058, 0.4164, 0.8771], ["O", 0.6786, 0.5215, 0.718], ["O", 0.5148, 0.8884, 0.8394], ["Ti", 0.8922, 0.607, 0.8685], ["O", 0.9831, 0.9859, 0.6715], ["O", 0.8148, 0.8709, 0.7734], ["Ti", 0.2864, 0.0085, 0.8875], ["Ti", 0.5676, 0.8055, 0.8726], ["O", 0.3688, 0.4381, 0.9029], ["Ti", 0.0944, 0.5909, 0.8292], ["Ti", 0.034, 0.5003, 0.7459], ["O", 0.07, 0.6124, 0.867], ["Ti", 0.395, 0.5989, 0.8105], ["O", 0.5172, 0.548, 0.9589], ["O", 0.5049, 0.014, 0.674], ["O", 0.9901, 0.6749, 0.7162], ["Y", 0.7876, 0.1801, 0.7566], ["O", 0.1677, 0.3821, 0.9589], ["O", 0.3657, 0.2011, 0.7816], ["Ti", 0.8426, 0.5075, 0.695], ["O", 0.9318, 0.1143, 0.906], ["O", 0.8616, 0.1124, 0.796], ["O", 0.1051, 0.4209, 0.9079], ["O", 0.1605, 0.4944, 0.7221], ["Ti", 0.7893, 0.4395, 0.9243], ["O", 0.1092, 0.1764, 0.7643], ["O", 0.2072, 0.0746, 0.8559], ["Ti", 0.324, 0.1918, 0.8267], ["O", 0.9508, 0.4613, 0.9587], ["O", 0.3028, 0.4709, 0.7809], ["O", 0.3551, 0.1493, 0.9596]]}, "definitions": "The barrier for holes is the channel's valence edge less the insulator's, and that for electrons is the insulator's conduction edge less the channel's. By our own rule, the glass's valence edge passes over one filled level for every 20 anions, which in oxides usually puts it 0.2 to 0.7 eV under the highest, and with nitrogen can put it further. Its conduction edge passes over up to as many empty levels that are spread over fewer than ten atoms.", "run_times": ["r²SCAN and HSE06 on the channel's crystal (4 atoms): 11 s on 16 vCPUs (Intel Xeon).", "melt, quench and vibrations of the glass with PET-MAD, 6 runs (106 atoms): 1,101 to 1,842 s each on 4 vCPUs (AMD EPYC, Intel Xeon).", "r²SCAN relaxation of the glass in the DFT code, 6 runs (106 atoms): 194 to 820 s each on 16 vCPUs (Intel Xeon).", "levels of the glass in the DFT code, once with HSE06 and twice with dielectric-dependent PBE0, 6 runs (106 atoms): 251 to 844 s each on 16 vCPUs (AMD EPYC, Intel Xeon).", "melt and quench of the insulator on the channel with PET-MAD, 10 runs (286 atoms): 1,001 to 1,907 s each on 16 vCPUs (AMD EPYC).", "r²SCAN relaxation of the stack in the DFT code, 10 runs (376 atoms): 337 to 769 s each on 16 vCPUs (AMD EPYC, Intel Xeon)."]}